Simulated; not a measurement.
{"formula": "LiZnN", "space_group": "F-43m", "property": "elastic stiffness", "method": {"name": "r²SCAN, from the stresses under strains of about 1% with the atoms relaxed, at 0 K", "program": "dft", "known_error": "In our tests of r²SCAN on semiconductors and insulators without moments, the bulk modulus was typically 6% from the measured one (167 crystals), and the shear modulus 4%, mostly too high (57)."}, "notes": ["The constants are the independent ones, in Voigt's notation.", "The first three moduli are a polycrystal's, as Hill's means of Reuss's and Voigt's bounds, and they give the sound speeds and the Debye temperature. The hydrostatic bulk modulus is a single crystal's, in the limit of zero pressure. The minimum conductivity is Cahill's estimate of what vibrations alone would carry in the same solid fully disordered, at high temperature, and isn't the crystal's.", "An elastically stable crystal can still have unstable vibrations."], "caution": "The crystal's structure or ground state is in some doubt; see the notes after the results.", "values": {"bulk_modulus_GPa": 129, "shear_modulus_GPa": 95.2, "young_modulus_GPa": 229, "poisson_ratio": 0.2, "elastically_stable": true, "elastic_constants_GPa": {"C11": 298, "C12": 43.8, "C44": 78.2}, "density_g_per_cm3": 4.98, "hydrostatic_bulk_modulus_GPa": 129, "bulk_modulus_bounds_GPa": [129, 129], "shear_modulus_bounds_GPa": [92.5, 97.8], "universal_anisotropy_index": 0.29, "bulk_over_shear_modulus": 1.35, "young_moduli_along_x_y_z_GPa": [287, 287, 287], "linear_compressibilities_along_x_y_z_per_TPa": [2.59, 2.59, 2.59], "longitudinal_sound_speed_km_per_s": 7.16, "transverse_sound_speed_km_per_s": 4.37, "mean_sound_speed_km_per_s": 4.83, "debye_temperature_K": 676, "minimum_lattice_thermal_conductivity_W_per_m_K": 2.0}, "measured": ["Measured: density 4.61 g/cm³ (antifluorite type)."], "structure": {"cell": {"a": 4.863}, "sites": [["Li", "4a", 0, 0, 0], ["Zn", "4b", 0.5, 0.5, 0.5], ["N", "4c", 0.25, 0.25, 0.25]], "relaxed_in": "r²SCAN", "starting_structure": "a measured one from the Crystallography Open Database"}, "ground_state": {"method": "r²SCAN", "program": "dft", "energy_above_hull_meV_per_atom": 0, "magnetic_order": "none"}, "notes_on_the_results": {"notes": ["The remaining notes are on the crystal's structure and ground state.", "Learned potentials relaxed some other structures of this formula and put them higher, and DFT didn't calculate them, so one may still be lower.", "At its size, the gap in r²SCAN is typically 20 to 40% too narrow, by our tests, and can be under half the real one."]}, "run_times": {"this_property": ["r²SCAN relaxation in a fixed cell for the elastic constants, 2 runs (3 atoms, 9×9×9 k-mesh): 12 s (3 steps) and 14 s (4 steps) on 4 vCPUs (Intel Xeon)."]}}